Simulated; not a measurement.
{"property": "binding energies and charge levels of a defect pair", "host": "bixbyite In₂O₃", "formula": "In2O3", "space_group": "Ia-3", "defect": "Ge on a site of In next to Hf on a site of In", "symbol": "Ge_In–Hf_In", "method": "The defects' values and the gaps are calculated by DFT, and not measured. The main ones are the hybrid HSE06's, with PBE0's and r²SCAN's beside them where those were obtained. The program is the DFT code, a plane-wave PAW code, at 420 eV, with one mean-value k-point in each supercell. In every functional the cell is held at r²SCAN's lattice, and the host's sites and the distances between them are r²SCAN's. At each charge r²SCAN relaxed many starts in the small cell (sites, bonds made or broken, spins and random moves), and the best of those in the main cell. HSE06 then relaxed the best few at the charges that might be stable, with further starts where a carrier might settle on one atom. PBE0, whose gap is wider, relaxed HSE06's lowest states again. Charged cells have Kumagai and Oba's correction (Phys. Rev. B 89, 195205), by our own code, with the static permittivity. Band edges are the perfect crystal's in the same functional, a hybrid's from a coarse mesh plus r²SCAN's change to a fine one, and they aren't shifted to the measured gap. As a check of the size, r²SCAN's lowest structures were relaxed again in the large cell. There is no spin–orbit coupling, dispersion term or vibrational energy. Each run's spin is collinear and fixed. Open shells with no net spin were tried only on dangling bonds in a covalent crystal, or where some moments had turned over by themselves. Holes on separate anions were mostly tried only with parallel spins, so their net spin is undecided.", "known_error": "Against 60 measured levels of pairs, most of them in Si and none a deep one in an oxide, this method's HSE06 missed by 0.09 eV on average and by at most 0.42, so close levels or spins may be in the wrong order, and 14 of the 60 came out metastable or at or beyond a band's edge. Against 18 measured binding energies HSE06 missed by 0.21 eV on average and by at most 0.74, nearly always binding too strongly. Other functionals' values weren't checked against measurements. Levels in wide-gap oxides and nitrides are probably less sure, since they move with the share of exact exchange. The large cell moved about 95% of r²SCAN's levels and bindings by 0.09 eV or less, though it tends to move a layered host's further. Searching 61 defects again, with three times the random moves, found a lower state in HSE06 for 5 of them, by 0.2 to 0.5 eV, and at 7 of 183 stable charges.", "definitions": "The two parts are nearest neighbours of their kinds of site, and an interstitial lies beside its partner or on an atom beside it. A binding energy is the separate parts' energy less the pair's, so it's positive where they attract. At a fixed charge the parts share it in the cheapest way that their counted states allow, which may leave a hole (h⁺) or an electron (e⁻) to the crystal. At a given Fermi level each has its own stable charge, and electrons come and go at that level. A neutral defect is the lowest of its neutral state and its charged ones with their carriers given to the crystal, at the band's edge or self-trapped. Each charge has the lowest sites, shape and spin that were found for it, so a level may join states on unlike sites. Levels are thermodynamic. Stable charges, structures and unlabelled values are HSE06's. A level at or just beyond an edge is of a localised state, and may lie inside the real gap, above all where HSE06's is too narrow. Another functional's values are for the same charges, from its own valence band, and may lie outside its own gap. They're left out where no such state was obtained in it, or its lowest isn't counted. A state isn't counted if a carrier has over 30% of its weight spread on the far half of the atoms, so shallow, hydrogen-like levels are missing, and such a donor or acceptor shows as charged across the gap. Nor is one in which the host breaks down at an extreme charge, by joining its anions with more holes than the parts bring or by further atoms leaving their sites, though most that have a milder charge's shape do count, as do most pairs with v_O at +2. Such states weren't searched in full. A state's energy is its cell's less the perfect cell's, with its electrons exchanged at the valence band's top and no reservoir for its atoms. Its nearest atoms are in Å from its middle. An atom's moment is the spin in its share of the cell, which can be a neighbour's dangling bond's. A small v is a vacancy.", "band_gap_eV": {"HSE06": 2.6, "PBE0": 3.3, "r2SCAN": 1.66}, "binding_energies": {"at_fixed_charge": [{"reaction": "Ge_In(+1) + Hf_In(+1) → Ge_In–Hf_In(+2)", "binding_eV": {"HSE06": -0.3, "PBE0": -0.3, "r2SCAN": -0.31, "r2SCAN_in_the_large_cell": -0.31}}], "by_fermi_level_in_HSE06": [{"fermi_level": "the host's own trapped hole's", "reaction": "Ge_In(+1) + Hf_In(+1) → Ge_In–Hf_In(+2)", "binding_eV": {"HSE06": -0.3}}, {"fermi_level": "mid-gap", "reaction": "Ge_In(+1) + Hf_In(+1) → Ge_In–Hf_In(+2)", "binding_eV": {"HSE06": -0.3}}, {"fermi_level": "the conduction band's bottom", "reaction": "Ge_In(+1) + Hf_In(+1) → Ge_In–Hf_In(+2)", "binding_eV": {"HSE06": -0.3}}], "between_neutral_defects_in_HSE06": {"binding_eV": {"HSE06": -0.3}, "with_their_carriers_in_the_crystal": ["Ge_In–Hf_In(+2)", "Ge_In(+1)", "Hf_In(+1)"]}}, "stable_charges_in_HSE06": [2], "charge_transition_levels": [], "parts_alone": {"Ge_In": {"stable_charges_in_HSE06": [1], "charge_transition_levels": []}, "Hf_In": {"stable_charges_in_HSE06": [1], "charge_transition_levels": []}}, "states": [{"method": "HSE06", "charge": 2, "stable_for_fermi_levels_eV": [0.0, 2.6], "net_spin_μB": 0, "structure": "One Ge lies on a 6-fold site of In, with 6 O at 1.94 to 1.99 Å. One Hf lies on a 6-fold site of In, with 6 O at 2.05 to 2.16 Å. Those two atoms are 3.83 Å apart.", "energy_eV": {"HSE06": -8824.142}, "of_which_Kumagai_Oba_correction_eV": 0.6, "nearest_atoms": ["Ge 1.44 0.01 1.26", "Hf -1.44 -0.01 -1.26", "O 2.67 1.28 0.46", "O 2.69 -0.77 2.53", "O 2.23 -1.25 0.01", "O 0.63 1.29 2.49", "O 0.16 -1.23 2.05", "O 0.13 0.75 -0.05", "O 0.06 -0.88 -2.36", "O -2.16 -1.27 0.24", "O -2.12 1.29 -2.75", "O -2.63 -1.37 -2.42", "O -2.58 1.42 -0.11"], "next_state_found": {"method": "HSE06", "higher_by_eV": {"HSE06": 0.11}, "net_spin_μB": 0, "structure": "One Ge lies on a 6-fold site of In, with 6 O at 1.92 to 2.03 Å. One Hf lies on a 6-fold site of In, with 6 O at 2.05 to 2.21 Å. Those two atoms are 3.31 Å apart."}}], "search": {"charges_tried": [0, 1, 2], "r2SCAN_relaxations_in_the_small_cell": 172, "r2SCAN_relaxations_in_the_main_cell": 7, "HSE06_relaxations": 3}, "host_crystal": {"lattice": "relaxed in r²SCAN", "primitive_cell_Å": ["5.0785 5.0785 5.0785", "5.0785 -5.0785 -5.0785", "-5.0785 5.0785 -5.0785"], "atoms_Å": ["In 0.0000 0.0000 0.0000", "In 0.0000 5.0785 0.0000", "In 0.0000 0.0000 -5.0785", "In 5.0785 0.0000 0.0000", "In -2.1945 5.0785 -2.5393", "In 7.2731 0.0000 -2.5393", "In 2.1945 0.0000 -2.5393", "In 2.8840 5.0785 -2.5393", "In 2.5393 2.8840 0.0000", "In 2.5393 2.1945 -5.0785", "In 7.6178 2.1945 0.0000", "In -2.5393 2.8840 -5.0785", "In 0.0000 2.5393 -7.2731", "In 5.0785 2.5393 2.1945", "In 5.0785 2.5393 -2.8840", "In 0.0000 2.5393 -2.1945", "O 0.9685 1.4232 -3.7361", "O 4.1100 3.6553 -1.3424", "O -0.9685 3.6553 -3.7361", "O 6.0471 1.4232 -1.3424", "O 0.9685 8.7339 -1.3424", "O 4.1100 -3.6553 -3.7361", "O -0.9685 6.5017 -1.3424", "O 6.0471 -1.4232 -3.7361", "O 1.3424 6.0471 -3.6553", "O 3.7361 -0.9685 -1.4232", "O 1.3424 4.1100 -1.4232", "O 3.7361 0.9685 -3.6553", "O 3.7361 6.0471 3.6553", "O 1.3424 -0.9685 -8.7339", "O 3.7361 4.1100 1.4232", "O 1.3424 0.9685 -6.5017", "O 1.4232 6.4210 0.9685", "O 3.6553 -1.3424 -6.0471", "O 3.6553 6.4210 -0.9685", "O 1.4232 -1.3424 -4.1100", "O 3.6553 3.7361 -4.1100", "O 1.4232 1.3424 -0.9685", "O 1.4232 3.7361 -6.0471", "O 3.6553 1.3424 0.9685"], "static_permittivity_in_r2SCAN_xx_yy_zz": [10.5, 10.5, 10.5], "supercells": {"small": {"atoms": 80, "nearest_image_Å": 10.2}, "main": {"atoms": 160, "nearest_image_Å": 14.4, "matrix": [[-1, 1, 0], [-1, -1, -2], [-1, -2, -1]], "k_point": [-0.02, 0.52, -0.25]}, "large": {"atoms": 320, "nearest_image_Å": 17.6}}}, "notes_on_the_results": {"notes_with_values_in_HSE06_unless_they_name_another_method": ["In HSE06 the host traps a hole by itself, 0.11 eV from the band's edge, so a further one that a defect holds no more than 0.05 eV deeper isn't counted."]}, "run_times": ["search of many r²SCAN relaxations, four at a time, in the small cell, 7 runs (80 atoms): 310 to 1,291 s each on 16 vCPUs (AMD EPYC).", "r²SCAN relaxation, in the main cell, 8 runs: 64 to 167 s each on 8 vCPUs (AMD EPYC).", "HSE06 band edges, in the primitive cell (40 atoms): 15 s on 32 vCPUs (AMD EPYC).", "r²SCAN band edges, in the primitive cell, 2 runs (40 atoms): 7 to 12 s each on 32 vCPUs (AMD EPYC).", "HSE06 relaxation, in the main cell, 4 runs: 6 to 7 s each on one H100.", "r²SCAN relaxation, in the large cell: 54 s on 32 vCPUs (AMD EPYC).", "r²SCAN relaxation, in the large cell: 7 s on one H100.", "PBE0 relaxation, in the main cell, 2 runs: 7 s each on one H100.", "PBE0 band edges, in the primitive cell (40 atoms): 12 s on 32 vCPUs (AMD EPYC)."]}